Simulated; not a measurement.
{"formula": "Ba2YCrO6", "space_group": "Fm-3m", "property": "relaxed structure and formation energy", "method": {"name": "r²SCAN+U (U = 1 eV on Cr)", "program": "dft", "known_error": "On oxides and halides with a U in our tests, it missed measured formation enthalpies by 0.03 eV per atom and volumes by 1% on average. Its competing phases and elements may have used any of our builds. Put on one zero, their energies agreed within 0.13 meV per atom in nine of ten, but about one magnetic run in fifty ended in another state."}, "notes": ["A learned potential took the relaxation's first steps, and DFT finished it. No distortion of lower symmetry was looked for, except any that an order of spins or orbitals brings, so the crystal may be unstable against one.", "The hull is built from a list of measured and predicted phases of these elements, in the same method. Most of those were relaxed by a learned potential and then loosely by DFT, which in a few left the potential's cell as it was.", "The energies of the metals with a U, and of O₂, F₂ and Cl₂, each have a shift that is fitted to measured formation enthalpies.", "The formation energy is relative to bcc Ba, hcp Y (ferromagnetic in r²SCAN, unlike the real metal; the moments lower that metal by about 40 meV per Y atom), Cr's fitted energy and O₂'s fitted energy.", "Our list of phases has no other structure of this formula, so none was compared.", "r²SCAN+U can choose the wrong magnetic order, or give one to a crystal that really has none."], "caution": "Some of these results are doubtful; see the notes after them.", "structure": {"cell": {"a": 8.223}, "sites": [["Ba", "8c", 0.25, 0.25, 0.25], ["Y", "4a", 0, 0, 0], ["Cr", "4b", 0.5, 0.5, 0.5], ["O", "24e", 0.2713, 0, 0]], "relaxed_in": "r²SCAN+U (U = 1 eV on Cr)", "before_relaxation": {"source": "a calculated one from the Alexandria database", "space_group": "Fm-3m", "cell": {"a": 8.337}, "sites": [["Ba", "8c", 0.25, 0.25, 0.25], ["Y", "4a", 0, 0, 0], ["Cr", "4b", 0.5, 0.5, 0.5], ["O", "24e", 0.2697, 0, 0]]}}, "values": {"formation_energy_eV_per_atom": -2.934, "energy_above_hull_meV_per_atom": 96, "band_gap_eV": 0.53, "gap_is_direct": false, "least_direct_gap_eV": 0.67, "density_g_per_cm3": 6.11, "volume_Å3_per_atom": 13.9, "magnetic_order": "ferromagnetic", "kind_of_order_is_decided_in_this_method": true, "net_moment_μB_per_formula_unit": 1.0, "dimensions_of_bonding": 3, "is_polar": false, "nearest_neighbours_Å": {"Cr–O": 1.88, "Y–O": 2.23, "Ba–O": 2.91}, "neighbours": {"Ba": "12 O at 2.91 Å [BaO₁₂ cuboctahedron]", "Y": "6 O at 2.23 Å [YO₆ octahedron]", "Cr": "6 O at 1.88 Å [CrO₆ octahedron]", "O": "1 Cr at 1.88 Å, 1 Y at 2.23 Å and 4 Ba at 2.91 Å"}, "shortest_distances_of_other_pairs_Å": {"Ba–Y": 3.56, "Ba–Cr": 3.56}, "lowest_mixture_of_other_formulas": [{"formula": "Ba3Cr2O8", "space_group": "C2", "share_of_atoms": 0.65, "formation_energy_eV_per_atom": -2.686, "structure_is_from": "the Materials Project"}, {"formula": "BaY2O4", "space_group": "Pnma", "share_of_atoms": 0.35, "formation_energy_eV_per_atom": -3.67, "structure_is_from": "the Materials Project"}], "energy_above_that_mixture_meV_per_atom": 96}, "notes_on_the_results": {"notes": ["Through its 12 O, Ba shares faces with 6 Ba, 4 Y and 4 Cr, and corners with 12 Ba. Through its 6 O, Y shares faces with 8 Ba, and corners with 6 Cr. Through its 6 O, Cr shares faces with 8 Ba, and corners with 6 Y.", "Occupations of the d shells' natural orbitals, out of 1 for each spin, with U = 1 eV on Cr: Cr, majority 0.95, 0.47 × 2, 0.39 × 2 and minority 0.40 × 2, 0.27 × 2, 0.21.", "The electrons with a U may settle in several states, and this is the lowest that a search found in this cell. The orbitals with a U have less symmetry than the starting structure, and the atoms were free to follow.", "The band gap is indirect, from L to Γ. Both edges of the gap belong to the majority spin. The least direct gap within one spin lies at a point near k = (0.48, 0.26, 0.26). Here k is in the reciprocal axes of the conventional cell.", "In our tests on oxides of tetravalent or pentavalent Cr, so narrow a gap in r²SCAN with a U was typically a quarter of HSE06's. So it may be several times too narrow, though the only one that we could set against measurement was too wide."]}, "run_times": {"relaxation_and_ground_state": ["The learned potential PET-OMat, first guess at the structure, which DFT may not use (10 atoms): 9 s on 4 vCPUs (AMD EPYC).", "r²SCAN+U single point, 3 runs (10 atoms, 4×4×4 k-mesh, spin-polarised): 11 to 16 s each on 4 vCPUs (AMD EPYC), summing to 41 s.", "r²SCAN+U search for the lowest filling of the orbitals, 2 runs (10 atoms, 16 k-points, spin-polarised, light settings): 5 to 55 s each on 4 vCPUs (AMD EPYC).", "r²SCAN+U single point, 8 runs (10 atoms): from 7 s (5×5×5 k-mesh, light settings) to 19 s (400 k-points, spin-polarised) on 4 vCPUs (AMD EPYC), summing to 86 s.", "r²SCAN+U single point, 3 runs (64 k-points, spin-polarised, light settings): from 14 s (20 atoms) to 37 s (40 atoms) on 16 vCPUs (AMD EPYC), summing to 69 s.", "r²SCAN+U relaxation (10 atoms, 5×5×5 k-mesh, spin-polarised, 5 steps): 22 s on 4 vCPUs (AMD EPYC).", "r²SCAN+U relaxation, 5 runs (spin-polarised): from 10 s (10 atoms, 7×7×7 k-mesh, 2 steps) to 4.8 min (40 atoms, 128 k-points, 10 steps) on 16 vCPUs, summing to 7.7 min.", "r²SCAN+U single point with band energies, 2 runs (10 atoms, 8×8×8 k-mesh, spin-polarised): 12 s (bands at 34 k-points) and 21 s (bands at 101 k-points) on 16 vCPUs (AMD EPYC).", "Together these used 2.8 vCPU-hours."]}}